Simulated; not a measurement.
{"formula": "Y2Ag2Al3", "space_group": "Cmcm", "property": "Bader charges", "method": {"name": "r²SCAN, with Bader's analysis of the density", "program": "our DFT code", "known_error": "In our tests on over 100 crystals, our DFT code's and VASP's mean charges of an element differed by 0.01 e in the median, and by about 0.3 e at most, in perchlorates, where our DFT code's match a calculation with all the electrons."}, "notes": ["Sites are numbered by element in the order of the structure's list, and are given only where an element's atoms differ by 0.05 e or more.", "A Bader charge is not an oxidation state: in a salt it's usually smaller, and in an alloy it also counts how the atoms share the space.", "Our own script averages the atoms' charges, and gives any maximum of the density on a bond between two like atoms of a non-metal or metalloid to those atoms.", "Electrons between the atoms, as in an electride, count as an atom's unless the density has a maximum there."], "values": {"mean_charges_e": {"Y": 1.61, "Ag": -1.32, "Al": -0.19}, "charges_of_unlike_sites_e": {"Al1": 0.71, "Al2": -0.64}, "mean_basin_volumes_Å3": {"Y": 17.3, "Ag": 25.9, "Al": 20.7}}, "structure": {"cell": {"a": 4.328, "b": 18.819, "c": 7.299}, "sites": [["Y", "4c", 0, 0.0506, 0.25], ["Y", "4c", 0, 0.8436, 0.25], ["Ag", "8f", 0, 0.3098, 0.5545], ["Al", "4c", 0, 0.2238, 0.25], ["Al", "8f", 0, 0.4397, 0.0743]], "relaxed_in": "r²SCAN", "starting_structure": "a calculated one from the Alexandria database"}, "ground_state": {"method": "r²SCAN", "program": "our DFT code", "energy_above_hull_meV_per_atom": 90, "magnetic_order": "none"}, "run_times": {"this_property": ["Our DFT code, r²SCAN single point with Bader charges (14 atoms, 360 k-points): 25 s on 16 vCPUs (Intel Xeon)."]}}